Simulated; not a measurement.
{"formula": "HfAl2", "space_group": "P6_3/mmc", "property": "Bader charges", "method": {"name": "r²SCAN, with Bader's analysis of the density", "program": "our DFT code", "known_error": "In our tests on over 100 crystals, our DFT code's and VASP's mean charges of an element differed by 0.01 e in the median, and by about 0.3 e at most, in perchlorates, where our DFT code's match a calculation with all the electrons."}, "notes": ["Sites are numbered by element in the order of the structure's list, and are given only where an element's atoms differ by 0.05 e or more.", "A Bader charge is not an oxidation state: in a salt it's usually smaller, and in an alloy it also counts how the atoms share the space.", "Our own script averages the atoms' charges, and gives any maximum of the density on a bond between two like atoms of a non-metal or metalloid to those atoms.", "Electrons between the atoms, as in an electride, count as an atom's unless the density has a maximum there.", "The values leave out spin–orbit coupling."], "caution": "The crystal's structure or ground state is in some doubt; see the notes after the results.", "structure": {"cell": {"a": 5.232, "c": 8.645}, "sites": [["Hf", "4f", "1/3", "2/3", 0.0643], ["Al", "2a", 0, 0, 0], ["Al", "6h", 0.8292, 0.6584, 0.25]], "relaxed_in": "r²SCAN", "starting_structure": "a calculated one from the Materials Project"}, "values": {"mean_charges_e": {"Hf": 0.89, "Al": -0.44}, "charges_of_unlike_sites_e": {"Al1": -0.26, "Al2": -0.5}, "mean_basin_volumes_Å3": {"Hf": 17.5, "Al": 16.9}}, "ground_state": {"method": "r²SCAN", "program": "our DFT code", "energy_above_hull_meV_per_atom": 0, "magnetic_order": "none"}, "notes_on_the_results": {"notes": ["The remaining notes are on the crystal's structure and ground state.", "Learned potentials relaxed some other structures of this formula and put them higher, and DFT didn't calculate them, so one may still be lower."]}, "run_times": {"this_property": ["Our DFT code, r²SCAN single point with Bader charges (12 atoms, 600 k-points): 19 s on 4 vCPUs (AMD EPYC)."]}}